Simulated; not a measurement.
{"formula": "AgCoO2", "space_group": "P6_3/mmc", "property": "point defect", "of": {"defect": "interstitial H"}, "method": {"name": "r²SCAN supercell at one k-point, searched from several starting structures in PBEsol, corrected for its size, and set against HSE06's band edges", "program": "VASP 6.6.1, with our DFT code for the band edges and the permittivity, and pydefect 0.10.1 for the correction", "known_error": "Hydrogen's levels were 0.07 eV from measured ones on average in eight semiconductors; formation energies were 0.5 eV off for Schottky and Frenkel pairs, nearly all in halides, and a like calculation of neutral oxygen vacancies was 0.8 eV off."}, "notes": ["Charges from +1 to −1 were calculated, in a supercell of 96 atoms whose images lie 9.9 Å apart. There, at one mean-value k-point, away from Γ, VASP relaxed eleven defect structures with PBEsol, and then, with r²SCAN, the best at each charge that the defect held. A relaxation stops, often at its first step in the second functional, once it is predicted to gain under 4 meV more in the first or 8 meV in the second, and that gain is counted. One that runs out of steps may have up to 50 meV left. The size correction (after Kumagai and Oba) uses a static permittivity of 11.3 to 13.0 by axis.", "H₂ and O₂ are taken as no richer than at 1000 K and 1 bar, and all else is at 0 K. Steam and hydrogen's other gaseous compounds are counted only as solids at 0 K, so in a crystal that hydrogen reduces easily the true formation energy is higher.", "The remaining notes are on the crystal's structure and ground state.", "r²SCAN puts Cu's and Ag's filled d levels too high, so such a compound's gap is typically 0.8 to 1.5 eV too narrow, and can close."], "caution": "Some of these results are doubtful; see the notes after them.", "structure": {"cell": {"a": 2.859, "c": 12.282}, "sites": [["Ag", "2c", "1/3", "2/3", 0.25], ["Co", "2a", 0, 0, 0], ["O", "4f", "1/3", "2/3", 0.0778]], "relaxed_in": "r²SCAN", "starting_structure": "a calculated one from the Materials Project"}, "values": {"host_band_gap_eV": 2.76, "stable_charges": [1, 0], "transition_levels": [{"charges": "+1/0", "above_valence_band_eV": 2.15, "below_conduction_band_eV": 0.61}], "formation_energy_with_fermi_level_at_valence_band_top_eV": {"+1": 0.37, "0": 2.52, "-1": 5.78}, "formation_energy_with_fermi_level_in_mid_gap_eV": 1.75, "growth_for_these_energies": {"favours_the_defect": "most", "chemical_potentials_from_elements_at_0_K_eV": {"H": -0.98}, "in_equilibrium_with": ["elemental Ag", "solid CoO₂H from the Materials Project"]}, "unpaired_electrons": {"+1": 0, "0": 1}, "capture_of_a_carrier": {"charge_before": 0, "captures": "hole", "zero_phonon_line_eV": 2.15, "relaxation_energy_eV": 0.54, "mean_phonon_energy_meV": null, "huang_rhys_factor": null, "classical_barrier_to_nonradiative_capture_eV": null, "emission_peak_if_radiative_eV": 1.61, "emission_width_at_300_K_eV": 0.4}}, "ground_state": {"method": "r²SCAN", "program": "our DFT code", "energy_above_hull_meV_per_atom": 0, "magnetic_order": "none"}, "notes_on_the_results": {"notes": ["Aligned by the mean electrostatic potential, HSE06's valence-band top lies 1.18 eV below r²SCAN's, and its conduction-band bottom 0.53 eV above r²SCAN's, whose gap is 1.06 eV with the supercell's settings. Unless it is said below, a deep level stays put while those edges move, so its depth changes by that edge's shift.", "At a charge of +1, it has 1 O at 0.99 Å. At a charge of 0, with one unpaired electron and 39% of the atoms' spin on three Ag and one H, it has 3 Ag at 1.76 Å.", "From H₂ gas at 1000 K and 1 bar, whatever else that would form, H⁺ costs 0.10 eV with the Fermi level at the valence-band top.", "At a charge of 0 the defect can capture a hole from the valence-band top, which frees 2.15 eV. The atoms then rearrange, by 4.4 amu^½ Å in mass-weighted distance, and give 0.54 eV to phonons, so the emission peaks at 1.61 eV. An atom moves by 1.5 Å or more, so that distance is too long if a like site lies nearer. By the forces that set off that motion, the phonons' mean energy is 18 meV, and so the Huang–Rhys factor is 31. That makes the band 0.23 eV wide at half its height in the cold, and 0.40 eV at 300 K. The two states' parabolas cross 1.2 eV up, which is the classical barrier to capture without light. Any error in HSE06's gap passes into these energies. One pair of parabolas doesn't describe so long a move, so the phonons' energy, the Huang–Rhys factor and the barrier can't be trusted. In our tests in GaN, this method's emission peaks were 0.15 to 0.9 eV too low.", "At a charge of −1, where it isn't stable, the last carriers may be the band's own, which only so small a cell holds near the defect. Only its likeliest places were calculated, so a lower one may have been missed. Only the nearest neighbours are listed, so longer bonds may be left out. The host's Co may turn high-spin beside a defect, which wasn't sought, so lower states may have been missed. HSE06 may make the gap of a non-magnetic compound of Co far too wide, as it does pyrite's by over 1 eV, so levels may lie nearer one edge or both than is given. The edges' error also passes into the formation energies of charged states, and of those with a shallow or localised carrier."]}, "run_times": {"this_property": ["Our DFT code, r²SCAN single point (8 atoms, 128 k-points): 3 s on 4 vCPUs (AMD EPYC 9R45).", "Our DFT code, HSE06 single point with band energies (8 atoms, 300 k-points, bands at 4 k-points): 50 s on 16 vCPUs (Intel Xeon).", "Our DFT code, r²SCAN single point with band energies (8 atoms, 300 k-points, bands at 4 k-points): 6 s on 4 vCPUs (Intel Xeon).", "Our DFT code, r²SCAN DFPT Γ-point phonons, permittivity and Born charges with their ground state (8 atoms, 363 k-points, further k-points of its own for the field's response): 21 s on 16 vCPUs (AMD EPYC).", "pydefect, finite-size charge corrections, 13 runs: 2 to 4 s each on 4 vCPUs, summing to 31 s.", "Its runs, timed or not, include those on the perfect crystal, and any on an element, but not those behind its hull of competing phases."]}}